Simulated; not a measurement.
{"formula": "Ba3MgSb2O9", "space_group": "P6_3/mmc", "property": "the electronic and static permittivities, Born charges and optical vibrations at Γ", "method": {"name": "the dielectric response, starting from the crystal as relaxed in BLYP", "program": "our DFT code", "run_in": "BLYP", "as_run": ["Our DFT code calculated the response to a field and the vibrations at Γ by perturbation theory in BLYP, for the relaxed crystal."], "by_quantity": ["birefringence: BLYP, of the electrons alone, at long wavelengths; in size", "refractive index: BLYP, of the electrons alone, at long wavelengths"], "in_general": "Perturbation theory gives the electronic permittivity and, except in most magnets, the Born charges. Where it can't take the ground state's functional, another stands in. Harmonic vibrations give the ions' part. Against measurements, r²SCAN's electronic permittivity was typically 5% off (HSE06's 2%), at worst 31% high or 66% low, and the top frequency 3%. Across 120 crystals, r²SCAN's static permittivity was typically 4% off below 20, and 21% above. Our DFT code gives the electrons' response and force constants. A repeat uses VASP. Our own scripts take slopes where runs give only forces or Berry phases, impose symmetry and sum rules, find the modes, and apply Gonze and Lee's formulas."}, "notes": ["Our DFT code calculated the response to a field and the vibrations at Γ by perturbation theory in BLYP, for the relaxed crystal."], "caution": "Some of these results are doubtful; see the notes after them.", "values": {"electronic_permittivity": 3.92, "static_permittivity": null, "refractive_index": 1.981, "birefringence": 0.047, "lowest_optical_vibration_at_Γ_in_cm⁻¹": -39, "highest_vibration_at_Γ_without_the_longitudinal_shift_in_cm⁻¹": 693, "highest_vibration_at_Γ_with_the_longitudinal_shift_in_cm⁻¹": 693}, "structure": {"cell": {"a": 5.989, "c": 14.805}, "sites": [["Ba", "2b", 0, 0, 0.25], ["Ba", "4f", "1/3", "2/3", 0.0888], ["Mg", "2a", 0, 0, 0], ["Sb", "4f", "1/3", "2/3", 0.651], ["O", "6h", 0.5185, 0.037, 0.25], ["O", "12k", 0.1693, 0.3386, 0.5837]], "relaxed_in": "BLYP", "starting_structure": "a measured one from the Crystallography Open Database"}, "notes_on_the_results": {"notes": ["Electronic permittivity ε∞, with the ions held: 3.86 in the plane of a and b and 4.05 along c, with a mean of 3.92. Well below the gap and above the vibrations, the mean gives a refractive index of 1.981, and the birefringence is 0.047, with the higher index for a field along c.", "Born charges in e, as means over directions: Ba1 +2.68 (principal values +2.36, +2.85 and +2.85), Ba2 +2.82, Mg +2.71, Sb +3.89 (principal values +3.55, +3.55 and +4.56), O1 −2.03 (principal values −2.36, −2.06 and −1.66), O2 −2.12 (principal values −2.70, −1.85 and −1.82).", "The static permittivity is too unsure to count as a result. A vibration at Γ is imaginary, at 39i cm⁻¹, so in BLYP the crystal would distort, unless zero-point motion or heat holds it. The ions' response holds only at a minimum. Moving the atoms along the vibration at 39i cm⁻¹ would lower the space group to P6_3/m. As calculated, the static permittivity would be 22.6 in the plane of a and b and 32.6 along c, with a mean of 25.9.", "Optical vibrations at Γ, without the longitudinal shift, run from 39i to 693 cm⁻¹, and number 87. Other imaginary ones lie at 30i cm⁻¹. The lowest one's kinetic energy is 100% O, and the highest one's 94% O. With the field that a long polar wave brings, the polar vibrations reach 670 cm⁻¹ at most, so the highest frequency is still the 693 of one that isn't polar.", "By site, the lowest vibration's kinetic energy is 78% O2 and 22% O1."], "on_the_method": {"caveats": ["The static permittivity is too unsure to count as a result. A vibration at Γ is imaginary, at 39i cm⁻¹, so in BLYP the crystal would distort, unless zero-point motion or heat holds it.", "Other imaginary ones lie at 30i cm⁻¹."]}}, "run_times": {"this_calculation": ["Our DFT code, BLYP DFPT Γ-point phonons, permittivity and Born charges with their ground state (30 atoms, 50 k-points, 50-point k-mesh for the density and further k-points of its own for the field's response): 2.0 min on 16 vCPUs (Intel Xeon)."]}}